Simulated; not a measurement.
{"material": "amorphous SiO₂/largely crystalline HfO₂ with an oxide layer of 50% Na and 50% Tc, at 10.9×10¹⁴ cations/cm²", "family": "thinner and thicker dipole layers between amorphous silica and largely crystalline hafnia", "design": {"dopant": "Na", "codopant": "Tc", "share": 50, "cations": 12}, "added_cations_1e14_per_cm2": {"Na": 5.44, "Tc": 5.44}, "method": "Learned potentials made this structure. NEP89 quenched the two films, and PET-MAD relaxed them, and then, with every mass set to 25 u, melted the middle of the stack at 5000 K, held it at 3200 K for 4.5 ps, cooled it to 1400 K in 9 ps and then to 100 K, and relaxed it. r²SCAN at 500 eV (PAW, Γ point, dipole correction) then relaxed it for up to 12 steps, towards 0.12 eV/Å. Atoms tagged 0 stayed where the potentials put them, and those tagged 2 moved as one body. The undoped stacks' and crystalline oxides' values were calculated beforehand in the DFT code, with the same PAW files. A threshold shift is the vacuum step of a blank, which is the same stack with a layer of HfO₂, less this stack's. In trials with Tc alone, at eight cations a cell, no chain of bonds joined the silica to the hafnia in 8 of 11 cells. The shift of such a cell is that of two separate faces with the oxide between them, and not of a bonded gate stack. The blank's layer has as many cations as this one. What HSE06 adds to the blank is taken from a blank with eight. No cell was tested for whether bonds still join the silica to the hafnia.", "check_against_measurements": "At this dose the method failed its check. With La, Al and Y, mean shifts from the blank were 0.37 V off, where predicting no shift gives 0.29, though the three came out in the measured order. From the stack with no layer, which wasn't the check's zero, they were 0.20 V off. The measured values were interpolated or scaled from other doses, and the other elements and quantities are unchecked at this one. No measured shift was compared for Na. No measured shift was compared for Tc.", "limits": "There is no silicon channel, gate metal or fixed charge, and the layer was put at the interface by hand. The potentials have no explicit long-range electrostatics. PET-MAD's energies favour large dipoles more than r²SCAN's do, so it probably exaggerates differences between layers. The slab's free faces can set its gap. The melt's height is fixed by an assumed volume for each oxide, which the added thickness mostly repeats.", "note": "This is one small glass. Its step scatters from glass to glass by 0.6 to 1.2 V, depending on the layer, so only the mean of many is a prediction. A state's shares are as the DFT code divides it among the atoms, and another division would give other shares.", "zero_of_the_shifts": "The blank only adds HfO₂ to HfO₂, which should shift nothing, yet its vacuum step lies 0.41 ± 0.05 V from that of the stack with no layer, for an unknown cause. So the zero of these shifts is unsure by about that much, and those from the blank were mostly more negative than the measured ones.", "r2SCAN": {"vacuum_step_hafnia_less_silica_eV": -2.785, "slab_gap_eV": 1.086, "highest_filled_state_shares": {"Si": 0.04, "O": 0.93, "Hf": 0.0, "Na": 0.02, "Tc": 0.01}, "lowest_empty_state_shares": {"Si": 0.0, "O": 0.48, "Hf": 0.03, "Na": 0.0, "Tc": 0.49}, "threshold_shift_V": 0.535, "largest_force_left_eV_per_angstrom": 0.251, "dopants": {"Na": {"effective_coordination_number": 3.82, "oxygen_bond_angstrom": 2.359, "share_of_its_oxygens_on_Si": 0.18, "share_of_its_oxygens_on_Hf": 0.27}, "Tc": {"effective_coordination_number": 3.89, "oxygen_bond_angstrom": 1.717, "share_of_its_oxygens_on_Si": 0.04, "share_of_its_oxygens_on_Hf": 0.25}}, "Si_O_Si_bridges": 46, "oxygens_on_one_Si": 4, "O_O_bonds": 0}, "structure_from_the_learned_potentials": {"cell_angstrom": [10.5, 10.5, 32.0], "elements": "Si O O O O Si Si O O O Si O Si O O Si Si O Si Si O O O O O O O Si O O Si O O O O O O O Si O Si Si O O Si O Si O O O O Si O O O O Si O O O Si O O Si O O Si O O Si Si Si O Hf Hf O O O O O O O O Hf O Hf O O O O O Hf O Hf O Hf O O O O O Hf Hf O O Hf Hf O O O O O Hf Hf O O O O Hf Hf O O O O Hf Hf O O O O Hf Hf O O Hf Hf O Hf Hf O O O Hf O O Na O O Tc Na Tc O O O O Tc O O Na O O O Tc O O O Tc O Tc O O Na O O Na O O O Na O", "tags": "000001011011011100101010101100101100001101100101011011011110000110100100221222121111112221212121122121112212111222111122122112111222222112212211111111111111111111111111111111111111", "positions_angstrom": [[2.89, 8.423, 5.727], [7.888, 6.806, 6.075], [8.286, 2.009, 7.053], [9.665, 8.575, 5.579], [4.387, 8.602, 5.151], [8.816, 1.872, 12.286], [6.776, 9.222, 8.608], [4.141, 3.525, 9.647], [0.452, 4.616, 12.801], [8.072, 8.752, 7.744], [0.026, 10.051, 12.395], [8.974, 7.268, 10.383], [1.938, 3.24, 6.794], [7.132, 10.366, 9.687], [8.902, 6.208, 12.832], [8.515, 5.802, 9.792], [1.843, 8.073, 8.268], [3.144, 2.26, 6.314], [8.53, 7.558, 11.934], [1.388, 6.0, 6.269], [6.056, 2.07, 10.446], [4.971, 0.527, 5.562], [1.335, 9.552, 13.086], [1.742, 9.541, 5.37], [9.318, 4.735, 10.704], [8.966, 5.626, 8.263], [6.917, 5.696, 10.165], [9.414, 4.725, 12.323], [0.643, 9.047, 7.727], [0.4, 2.81, 6.49], [0.224, 1.464, 10.113], [2.182, 4.626, 6.031], [4.469, 6.687, 10.904], [8.663, 3.392, 12.9], [7.006, 9.18, 5.316], [5.868, 2.868, 6.006], [1.496, 6.551, 7.8], [10.315, 5.756, 5.971], [2.849, 6.628, 10.694], [6.113, 8.002, 9.414], [8.16, 8.385, 6.15], [6.389, 0.584, 10.994], [7.451, 0.993, 12.213], [10.125, 0.452, 6.099], [8.85, 5.644, 6.64], [1.574, 2.336, 10.434], [0.329, 9.528, 6.189], [2.284, 7.932, 9.846], [4.987, 1.571, 8.065], [9.408, 2.109, 10.799], [2.256, 5.289, 10.03], [9.874, 1.693, 7.071], [0.397, 10.498, 10.828], [5.225, 10.268, 11.654], [2.157, 7.042, 5.291], [6.88, 7.628, 11.934], [6.044, 7.0, 10.646], [2.886, 3.849, 11.878], [9.32, 8.862, 12.455], [5.635, 9.435, 7.481], [4.702, 1.822, 6.473], [6.578, 3.609, 8.367], [3.113, 8.473, 7.344], [2.01, 4.942, 12.693], [9.853, 0.902, 13.08], [1.97, 3.516, 8.379], [2.535, 3.647, 9.923], [10.328, 1.296, 8.556], [8.047, 4.34, 6.176], [5.429, 2.728, 9.145], [7.188, 3.207, 6.898], [5.518, 9.542, 5.868], [3.521, 2.101, 25.021], [0.021, 0.631, 26.414], [3.552, 7.731, 22.175], [7.017, 2.1, 25.025], [5.266, 4.588, 26.791], [5.272, 7.029, 26.842], [7.379, 8.486, 21.009], [5.273, 9.838, 26.787], [1.644, 3.61, 23.155], [5.674, 2.201, 18.005], [8.839, 8.624, 23.137], [6.848, 5.016, 22.579], [5.453, 3.477, 23.266], [9.034, 7.45, 21.402], [0.018, 4.628, 24.834], [0.015, 7.352, 25.028], [0.026, 9.88, 24.83], [0.049, 9.11, 21.078], [1.774, 9.835, 26.785], [3.606, 4.292, 22.599], [3.518, 4.629, 24.835], [1.744, 5.795, 20.285], [0.019, 2.103, 25.028], [6.985, 2.052, 22.587], [3.421, 9.851, 21.25], [3.519, 7.35, 25.031], [8.767, 4.588, 26.789], [10.355, 3.186, 21.174], [7.023, 7.348, 25.022], [1.646, 2.345, 21.215], [10.207, 4.492, 22.683], [3.58, 2.174, 22.0], [1.773, 1.776, 26.837], [3.522, 0.63, 26.412], [3.543, 0.355, 22.953], [8.765, 7.032, 26.849], [4.944, 8.677, 16.111], [1.425, 0.871, 22.664], [2.706, 4.075, 20.634], [3.525, 9.874, 24.83], [7.019, 5.882, 26.418], [8.767, 3.218, 25.316], [5.185, 8.618, 23.14], [1.408, 5.642, 18.297], [2.191, 8.513, 15.955], [8.604, 3.381, 23.255], [7.018, 0.633, 26.416], [8.769, 8.468, 25.313], [3.307, 9.611, 18.335], [1.767, 4.584, 26.79], [8.773, 9.841, 26.781], [1.58, 1.022, 19.785], [10.325, 10.172, 22.806], [1.768, 8.466, 25.313], [8.613, 0.67, 22.836], [8.499, 10.129, 18.609], [2.485, 6.011, 22.297], [5.267, 1.781, 26.844], [5.268, 3.22, 25.316], [5.272, 8.466, 25.314], [1.763, 7.027, 26.843], [7.02, 9.878, 24.833], [0.014, 5.88, 26.419], [6.92, 9.688, 22.521], [6.795, 0.699, 21.125], [1.77, 3.218, 25.314], [3.516, 5.88, 26.421], [2.45, 7.624, 20.311], [8.767, 1.781, 26.843], [7.02, 4.626, 24.834], [1.854, 9.58, 19.894], [9.266, 7.448, 19.228], [0.612, 9.23, 18.204], [5.778, 6.389, 16.264], [3.845, 1.709, 13.227], [5.493, 0.733, 23.22], [1.95, 5.225, 16.631], [0.956, 7.686, 14.067], [4.095, 3.332, 13.677], [2.051, 8.702, 23.201], [3.455, 0.448, 15.824], [10.499, 5.916, 21.146], [4.933, 7.928, 20.448], [3.473, 9.438, 16.56], [8.668, 5.962, 22.806], [0.821, 5.937, 15.571], [4.901, 1.156, 19.877], [6.725, 4.335, 16.455], [6.679, 7.585, 18.28], [5.492, 3.922, 12.959], [6.078, 6.882, 19.705], [2.218, 6.514, 12.229], [9.024, 8.365, 16.544], [1.925, 3.553, 16.552], [6.866, 2.675, 16.859], [6.802, 1.659, 15.483], [9.411, 8.796, 18.121], [7.364, 6.048, 20.658], [5.017, 5.865, 22.316], [5.866, 0.225, 13.831], [3.527, 5.867, 16.494], [2.755, 4.686, 14.136], [3.01, 10.434, 11.812], [6.989, 3.539, 21.27], [8.384, 2.473, 17.623], [5.116, 5.606, 19.153], [8.523, 2.058, 19.825], [4.471, 3.212, 15.32]]}, "structure_after_r2SCAN": {"cell_angstrom": [10.5, 10.5, 32.0], "elements": "Si O O O O Si Si O O O Si O Si O O Si Si O Si Si O O O O O O O Si O O Si O O O O O O O Si O Si Si O O Si O Si O O O O Si O O O O Si O O O Si O O Si O O Si O O Si Si Si O Hf Hf O O O O O O O O Hf O Hf O O O O O Hf O Hf O Hf O O O O O Hf Hf O O Hf Hf O O O O O Hf Hf O O O O Hf Hf O O O O Hf Hf O O O O Hf Hf O O Hf Hf O Hf Hf O O O Hf O O Na O O Tc Na Tc O O O O Tc O O Na O O O Tc O O O Tc O Tc O O Na O O Na O O O Na O", "tags": "000001011011011100101010101100101100001101100101011011011110000110100100221222121111112221212121122121112212111222111122122112111222222112212211111111111111111111111111111111111111", "positions_angstrom": [[2.89, 8.423, 5.727], [7.888, 6.806, 6.075], [8.286, 2.009, 7.053], [9.665, 8.575, 5.579], [4.387, 8.602, 5.151], [8.858, 1.921, 12.276], [6.776, 9.222, 8.608], [4.143, 3.476, 9.716], [0.53, 4.663, 12.893], [8.072, 8.752, 7.744], [0.065, 10.094, 12.392], [9.016, 7.297, 10.377], [1.938, 3.24, 6.794], [7.158, 10.375, 9.668], [8.982, 6.258, 12.836], [8.571, 5.821, 9.804], [1.843, 8.073, 8.268], [3.144, 2.26, 6.314], [8.58, 7.593, 11.926], [1.388, 6.0, 6.269], [6.097, 2.081, 10.443], [4.971, 0.527, 5.562], [1.361, 9.612, 13.12], [1.742, 9.541, 5.37], [9.43, 4.792, 10.721], [8.966, 5.626, 8.263], [6.978, 5.701, 10.2], [9.506, 4.773, 12.343], [0.643, 9.047, 7.727], [0.4, 2.81, 6.49], [0.252, 1.495, 10.11], [2.182, 4.626, 6.031], [4.512, 6.66, 10.918], [8.73, 3.441, 12.902], [7.006, 9.18, 5.316], [5.868, 2.868, 6.006], [1.496, 6.551, 7.8], [10.315, 5.756, 5.971], [2.886, 6.616, 10.751], [6.132, 7.998, 9.424], [8.16, 8.385, 6.15], [6.436, 0.59, 10.978], [7.509, 1.028, 12.181], [10.125, 0.452, 6.099], [8.85, 5.644, 6.64], [1.614, 2.387, 10.488], [0.329, 9.528, 6.189], [2.292, 7.865, 9.847], [4.987, 1.571, 8.065], [9.453, 2.166, 10.791], [2.297, 5.2, 10.213], [9.874, 1.693, 7.071], [0.44, 10.54, 10.828], [5.281, 10.264, 11.638], [2.157, 7.042, 5.291], [6.932, 7.649, 11.938], [6.086, 7.005, 10.662], [3.032, 3.883, 12.275], [9.363, 8.905, 12.441], [5.635, 9.435, 7.481], [4.702, 1.822, 6.473], [6.578, 3.609, 8.367], [3.113, 8.473, 7.344], [2.084, 5.043, 12.918], [9.898, 0.952, 13.066], [1.97, 3.516, 8.379], [2.54, 3.623, 9.854], [10.328, 1.296, 8.556], [8.047, 4.34, 6.176], [5.447, 2.716, 9.148], [7.188, 3.207, 6.898], [5.518, 9.542, 5.868], [4.022, 1.774, 24.876], [0.521, 0.304, 26.269], [4.043, 7.395, 22.012], [7.517, 1.774, 24.881], [5.766, 4.261, 26.646], [5.772, 6.702, 26.697], [7.887, 8.154, 20.881], [5.773, 9.511, 26.642], [2.133, 3.29, 23.023], [6.231, 1.528, 17.951], [9.356, 8.287, 23.002], [7.352, 4.676, 22.423], [5.97, 3.144, 23.112], [9.53, 7.12, 21.253], [0.518, 4.302, 24.689], [0.516, 7.025, 24.884], [0.526, 9.553, 24.685], [0.546, 8.763, 20.929], [2.274, 9.508, 26.64], [4.099, 3.96, 22.444], [4.019, 4.302, 24.691], [2.215, 5.45, 20.127], [0.519, 1.776, 24.883], [7.48, 1.7, 22.393], [3.905, 9.507, 21.096], [4.02, 7.023, 24.886], [9.267, 4.261, 26.645], [10.879, 2.893, 21.031], [7.524, 7.021, 24.878], [2.157, 2.014, 21.06], [10.707, 4.176, 22.548], [4.05, 1.862, 21.918], [2.274, 1.45, 26.693], [4.022, 0.304, 26.268], [4.047, 0.036, 22.796], [9.265, 6.706, 26.704], [5.297, 7.942, 16.115], [1.915, 0.543, 22.531], [3.194, 3.743, 20.49], [4.026, 9.548, 24.686], [7.52, 5.555, 26.273], [9.268, 2.891, 25.171], [5.678, 8.274, 23.001], [1.444, 5.208, 18.297], [2.602, 8.38, 15.721], [9.1, 3.059, 23.111], [7.518, 0.306, 26.272], [9.269, 8.141, 25.169], [3.785, 9.299, 18.155], [2.267, 4.258, 26.645], [9.273, 9.514, 26.637], [2.009, 0.66, 19.669], [10.829, 9.839, 22.654], [2.269, 8.139, 25.169], [9.126, 0.342, 22.705], [8.947, 9.75, 18.476], [2.991, 5.681, 22.154], [5.767, 1.454, 26.699], [5.768, 2.894, 25.171], [5.772, 8.139, 25.17], [2.263, 6.7, 26.699], [7.52, 9.551, 24.688], [0.515, 5.554, 26.274], [7.432, 9.333, 22.402], [7.314, 0.311, 20.992], [2.27, 2.892, 25.169], [4.016, 5.553, 26.276], [2.941, 7.272, 20.129], [9.267, 1.454, 26.698], [7.521, 4.299, 24.69], [2.322, 9.238, 19.741], [9.718, 7.094, 19.054], [1.084, 8.876, 18.051], [5.686, 5.553, 15.868], [4.454, 1.952, 13.23], [5.994, 0.392, 23.075], [1.975, 5.051, 16.566], [0.884, 7.774, 14.173], [4.285, 3.55, 13.79], [2.544, 8.366, 23.054], [4.391, -0.033, 15.607], [11.025, 5.632, 21.076], [5.444, 7.629, 20.297], [4.006, 9.016, 16.392], [9.142, 5.639, 22.664], [0.837, 5.998, 15.718], [5.754, -0.203, 19.412], [7.002, 3.933, 16.687], [7.124, 7.17, 18.14], [5.615, 4.506, 13.361], [6.514, 6.491, 19.553], [2.289, 6.56, 12.3], [9.494, 8.068, 16.375], [1.808, 3.4, 16.317], [7.31, 2.261, 16.836], [7.184, 1.474, 15.332], [9.882, 8.447, 17.965], [7.826, 5.702, 20.502], [5.517, 5.53, 22.144], [6.005, 0.214, 13.782], [3.554, 5.692, 16.744], [2.801, 4.919, 14.388], [3.108, 10.577, 11.993], [7.53, 3.204, 21.109], [8.9, 2.09, 17.452], [5.498, 5.239, 19.071], [9.114, 2.06, 19.684], [4.464, 3.365, 15.472]]}, "run_times": ["melt and quench of 2 cells with the learned potential PET-MAD, 64 runs (180 atoms): 3,535 to 6,091 s each on 4 vCPUs (AMD EPYC).", "r²SCAN relaxation, 128 runs (180 atoms): 208 to 1,401 s each on 16 vCPUs (AMD EPYC, Intel Xeon).", "HSE06 single point (180 atoms): 2,008 s on 16 vCPUs (AMD EPYC)."]}